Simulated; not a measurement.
{"formula": "CsNa2Sn2Cl7", "space_group": "Imm2", "property": "spin–orbit splittings at the band edges", "method": {"name": "r²SCAN with spin–orbit coupling", "program": "dft", "known_error": "In our tests on 11 semiconductors with no atom heavier than tellurium, r²SCAN's split-off energies were typically 5% under the measured ones (in Carrier and Wei, arXiv:cond-mat/0403409), while its gaps are usually too narrow, and its spin splittings have had only one test against measurement (Sakano et al., arXiv:1205.3005)."}, "notes": ["The bands, and so the gap, were made self-consistent with spin–orbit coupling, with no atom moved.", "Coordinates of k are in the reciprocal axes of the conventional cell.", "The remaining notes are on the crystal's structure and ground state.", "The gap of a halide in r²SCAN+rVV10 is typically 25 to 35% too narrow, by our tests.", "With spin–orbit coupling a gap in r²SCAN+rVV10 is usually too narrow, so it needn't be nearer the real one than the gap without."], "structure": {"cell": {"a": 5.564, "b": 21.985, "c": 5.651}, "sites": [["Cs", "2a", 0, 0, 0], ["Na", "4d", 0, 0.251, 0.4768], ["Sn", "4d", 0, 0.3766, 0.997], ["Cl", "2b", 0, 0.5, 1.0073], ["Cl", "4d", 0, 0.1207, 0.4818], ["Cl", "4d", 0, 0.2466, 0.9727], ["Cl", "4d", 0, 0.3814, 0.5398]], "relaxed_in": "r²SCAN+rVV10", "starting_structure": "a calculated one from the Alexandria database"}, "values": {"r²SCAN_gap_without_the_coupling_eV": 1.89, "r²SCAN_gap_with_the_coupling_eV": 1.7, "valence_top_at": "near k = (0.49, 0.32, 0.5)", "conduction_bottom_at": "near k = (0.47, 0.47, 0.5)", "valence_spin_splitting_meV": 11, "valence_spin_splitting_coefficient_α_eV_Å": 0.44, "conduction_spin_splitting_meV": 150, "conduction_spin_splitting_coefficient_α_eV_Å": 1.9}, "ground_state": {"method": "r²SCAN+rVV10", "program": "dft", "energy_above_hull_meV_per_atom": 40, "magnetic_order": "none"}, "notes_on_the_results": {"notes": ["Without the coupling, the conduction edge at the zone-boundary point k = (0.5, 0.5, 0.5) has three levels within 358 meV. With it, the second pair of levels there lies 348 meV higher than the first, and the third 506 meV higher. The closest fit to one threefold level has a split-off energy of 283 meV. That doesn't count as a value, since levels so far apart may be unrelated, and fit by chance.", "Without the coupling, the valence edge isn't a threefold level that lies clear of the other bands, so it gets no split-off energy.", "Spins at the valence edge: the band's two branches lie 11 meV apart. The edge lies 0.093 Å⁻¹ from the zone-boundary point k = (0.5, 0, 0.5), where time reversal makes them meet, and 2.9 meV higher than the band there. Near that point they part by 2αk, with a linear coefficient α of 0.44 eV Å roughly along [1 0 0] and next to nothing across it. The edge's offset is partly in a direction with less splitting, and parts the levels only as 0.013 Å⁻¹ would at the largest α. The spins keep mostly to one axis, along [0 1 0]. Their component along it makes up 100% of their squared length, with each direction of k weighted by its splitting squared. Rashba's pattern makes up 50% of the spins' squared length, with the same weights.", "Spins at the conduction edge: the band's two branches lie 147 meV apart. The edge lies 0.138 Å⁻¹ from the zone-boundary point k = (0.5, 0, 0.5), where time reversal makes them meet, and 48 meV lower than the band there. Near that point they part by 2αk, with a linear coefficient α of 1.86 eV Å roughly along [1 0 0], 0.40 along [0 1 0], and next to nothing at right angles to both. The edge's offset is partly in a direction with less splitting, and parts the levels only as 0.045 Å⁻¹ would at the largest α. The spins keep mostly to one axis, along [0 1 0]. Their component along it makes up 97% of their squared length, with each direction of k weighted by its splitting squared. Rashba's pattern makes up 55% of the spins' squared length, with the same weights."]}, "run_times": {"this_property": ["r²SCAN single point, 2 runs (12 atoms): 16 s (32 k-points) and 39 s (147 k-points) on 4 vCPUs (Intel Xeon).", "r²SCAN single point with band energies (12 atoms, 32 k-points, bands at 53 k-points): 17 s on 16 vCPUs (Intel Xeon).", "r²SCAN single point with band energies (12 atoms, 32 k-points, bands at 11 k-points): 21 s on 4 vCPUs (Intel Xeon).", "r²SCAN+SOC single point with band energies (12 atoms, 32 k-points, with a search for the band edges over many further k-points): 56 s on 16 vCPUs (Intel Xeon).", "Together these used 25 vCPU-minutes."]}}